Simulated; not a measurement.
{"material": "amorphous SiO₂/largely crystalline HfO₂ with an oxide layer of 75% Mg and 25% Ge", "family": "dipole layers between amorphous silica and largely crystalline hafnia", "design": {"dopant": "Ge", "codopant": "Mg", "share": 75}, "added_cations_1e14_per_cm2": {"Ge": 1.81, "Mg": 5.44}, "method": "Learned potentials made this structure. NEP89 quenched the two films, and PET-MAD relaxed them, and then, with every mass set to 25 u, melted the middle of the stack at 5000 K, held it at 3200 K for 4.5 ps, cooled it to 1400 K in 9 ps and then to 100 K, and relaxed it. r²SCAN at 500 eV (PAW, Γ point, dipole correction) then relaxed it for up to 12 steps, towards 0.12 eV/Å. Atoms tagged 0 stayed where the potentials put them, and those tagged 2 moved as one body. The undoped stacks' and crystalline oxides' values were calculated beforehand in the DFT code, with the same PAW files. A threshold shift is the vacuum step of a blank, which is the same stack with a layer of HfO₂, less this stack's.", "check_against_measurements": "This method missed its check: for six elements, differences between mean shifts were 0.32 V off, where 0.25 was allowed and predicting no change gives 0.44. That supports a large change's direction, and not its size. The other quantities are unchecked. No measured shift was compared for Ge.", "limits": "There is no silicon channel, gate metal or fixed charge, and the layer was put at the interface by hand. The potentials have no explicit long-range electrostatics. PET-MAD's energies favour large dipoles more than r²SCAN's do, so it probably exaggerates differences between layers. The slab's free faces can set its gap. The melt's height is fixed by an assumed volume for each oxide, which the added thickness mostly repeats.", "note": "This is one small glass. Its step scatters from glass to glass by 0.6 to 1.2 V, depending on the layer, so only the mean of many is a prediction. A state's shares are as the DFT code divides it among the atoms, and another division would give other shares.", "zero_of_the_shifts": "The blank only adds HfO₂ to HfO₂, which should shift nothing, yet its vacuum step lies 0.26 ± 0.05 V from that of the stack with no layer, for an unknown cause. So the zero of these shifts is unsure by about that much, and those from the blank were mostly more negative than the measured ones.", "threshold_shift_of_all_cells_V": {"mean": -0.305, "standard_error": 0.086, "cells": 127, "mean_from_the_stack_with_no_layer": -0.042}, "r2SCAN": {"vacuum_step_hafnia_less_silica_eV": -2.497, "slab_gap_eV": 2.328, "highest_filled_state_shares": {"O": 0.95, "Si": 0.02, "Hf": 0.0, "Mg": 0.02, "Ge": 0.0}, "lowest_empty_state_shares": {"O": 0.39, "Si": 0.0, "Hf": 0.6, "Mg": 0.0, "Ge": 0.0}, "threshold_shift_V": 1.074, "largest_force_left_eV_per_angstrom": 0.079, "dopants": {"Ge": {"effective_coordination_number": 4.07, "oxygen_bond_angstrom": 1.772, "share_of_its_oxygens_on_Si": 0.0, "share_of_its_oxygens_on_Hf": 1.0}, "Mg": {"effective_coordination_number": 4.03, "oxygen_bond_angstrom": 2.014, "share_of_its_oxygens_on_Si": 0.58, "share_of_its_oxygens_on_Hf": 0.63}}, "Si_O_Si_bridges": 41, "oxygens_on_one_Si": 14, "O_O_bonds": 0}, "structure_from_the_learned_potentials": {"cell_angstrom": [10.5, 10.5, 28.0], "elements": "O O Si O O O O O O Si Si O Si Si Si O O O Si O O O Si O O O Si Si O O Si O O O Si O Si O O Si O O O O O Si O Si O Si Si O O Si Si Si O O O O O Si O O O O Si Si O O O O Hf Hf O Hf O O Hf O Hf O O Hf Hf O Hf O Hf O O O O O O Hf O O O O O Hf O Hf O O Hf Hf O O Hf O O O O O O O O O Hf O O O O Hf O O Hf Hf Hf O O Hf O Hf Hf O O O O O Hf O O O O Mg O Ge Mg O Mg Mg O Ge Mg O O O O Mg", "tags": "100001000111110101000100000111101001000111011101100111001001000100101010111212121111222121222211111122111121212122212122121122121111222222221122111111111111111111", "positions_angstrom": [[5.359, 4.443, 9.993], [2.27, 1.735, 8.2], [4.449, 5.534, 6.002], [8.019, 7.15, 5.01], [8.524, 3.012, 6.234], [10.3, 5.107, 10.348], [5.318, 6.712, 5.262], [0.569, 9.319, 8.45], [6.514, 10.289, 7.5], [2.232, 2.269, 9.71], [1.268, 0.563, 15.42], [5.565, 8.654, 9.31], [6.626, 3.942, 16.03], [0.192, 1.586, 11.622], [6.81, 8.898, 8.318], [4.719, 0.692, 17.129], [5.598, 1.404, 5.637], [8.311, 9.043, 8.952], [6.651, 0.181, 5.902], [6.735, 7.722, 7.208], [9.37, 0.597, 7.654], [2.203, 4.269, 14.127], [8.494, 4.187, 7.347], [1.124, 5.967, 8.125], [9.398, 8.479, 6.701], [2.342, 7.92, 6.979], [1.857, 1.486, 6.612], [9.392, 3.817, 9.983], [3.549, 2.378, 10.675], [0.801, 8.37, 11.551], [7.859, 4.536, 13.43], [7.057, 4.287, 8.047], [2.572, 7.243, 13.105], [2.818, 5.676, 5.908], [5.484, 4.293, 8.392], [3.004, 3.062, 19.188], [4.62, 2.615, 6.135], [8.17, 0.663, 5.465], [8.886, 5.684, 6.931], [4.165, 9.339, 9.823], [9.899, 0.453, 12.453], [6.541, 4.589, 12.486], [1.88, 10.378, 6.38], [3.413, 8.394, 10.845], [9.625, 2.449, 10.765], [1.265, 5.341, 9.639], [4.791, 5.529, 7.598], [2.179, 7.578, 11.593], [4.753, 0.106, 10.661], [1.972, 9.331, 7.614], [1.638, 6.504, 6.659], [7.907, 4.21, 10.437], [0.938, 2.579, 12.657], [6.466, 3.866, 11.032], [9.27, 1.555, 6.33], [6.573, 7.714, 5.588], [2.137, 6.221, 10.628], [0.367, 1.914, 6.053], [4.869, 4.063, 5.403], [5.836, 2.745, 15.357], [4.868, 2.918, 7.736], [9.285, 6.987, 6.048], [3.149, 9.836, 8.606], [8.664, 3.162, 13.546], [9.59, 3.572, 8.375], [6.321, 9.27, 5.115], [4.713, 1.509, 11.398], [9.541, 9.507, 7.957], [1.304, 1.183, 10.504], [3.066, 2.214, 5.815], [1.815, 3.817, 9.559], [0.346, 6.641, 5.657], [4.763, 4.25, 18.803], [8.103, 4.37, 18.792], [1.308, 3.051, 17.116], [3.079, 0.783, 21.453], [7.203, 7.774, 15.815], [8.328, 9.874, 20.974], [5.054, 9.969, 18.739], [6.577, 7.469, 22.988], [1.021, 3.989, 19.002], [6.563, 5.91, 19.324], [10.011, 5.609, 19.435], [8.362, 10.108, 18.787], [10.078, 6.03, 21.464], [3.074, 4.656, 22.938], [8.332, 3.366, 22.561], [7.12, 0.214, 14.536], [4.83, 8.617, 22.558], [2.698, 1.485, 15.248], [1.33, 7.146, 21.172], [4.827, 1.901, 21.167], [4.829, 7.148, 21.169], [3.076, 9.906, 22.921], [3.538, 5.939, 19.175], [6.508, 7.026, 17.619], [3.089, 0.303, 19.191], [3.734, 3.725, 16.92], [7.959, 3.466, 16.849], [10.1, 0.644, 19.327], [10.077, 7.468, 22.987], [3.079, 6.029, 21.464], [3.048, 6.62, 16.13], [10.401, 6.986, 17.986], [4.358, 1.467, 13.01], [9.753, 3.208, 18.644], [6.578, 6.033, 21.461], [3.011, 1.877, 17.456], [10.082, 2.216, 22.981], [6.44, 3.309, 19.084], [8.329, 8.62, 22.559], [10.399, 4.772, 15.501], [8.334, 4.625, 20.981], [1.333, 1.9, 21.162], [1.324, 9.872, 20.974], [6.613, 0.59, 19.316], [6.581, 9.912, 22.93], [7.273, 5.017, 14.915], [4.834, 9.873, 20.975], [10.083, 4.658, 22.938], [1.147, 9.924, 18.878], [3.079, 2.213, 22.988], [6.856, 8.707, 18.63], [1.493, 0.31, 17.078], [4.824, 4.622, 20.982], [4.828, 3.365, 22.562], [0.008, 7.394, 16.091], [6.579, 4.659, 22.932], [2.106, 4.717, 15.964], [5.057, 0.76, 14.899], [9.028, 6.504, 15.202], [9.91, 8.689, 18.876], [8.327, 7.149, 21.17], [10.08, 0.781, 21.454], [6.578, 2.219, 22.983], [1.329, 8.616, 22.559], [6.578, 0.783, 21.456], [3.081, 7.466, 22.99], [10.078, 9.91, 22.929], [8.33, 1.9, 21.168], [4.6, 8.063, 17.882], [1.417, 5.571, 17.831], [1.331, 3.365, 22.56], [1.329, 4.621, 20.979], [4.431, 9.502, 14.883], [6.135, 2.293, 11.25], [8.473, 10.107, 16.808], [8.838, 1.292, 13.886], [9.018, 8.518, 14.229], [7.913, 9.341, 15.325], [0.067, 9.192, 13.065], [9.053, 5.662, 13.306], [9.875, 2.977, 16.474], [2.94, 8.286, 14.613], [1.372, 9.715, 14.567], [3.121, 7.026, 17.838], [0.185, 4.185, 13.553], [8.476, 6.175, 17.404], [1.813, 8.084, 18.33], [10.374, 1.404, 15.258], [5.859, 5.061, 17.024], [2.711, 2.553, 13.44]]}, "structure_after_r2SCAN": {"cell_angstrom": [10.5, 10.5, 28.0], "elements": "O O Si O O O O O O Si Si O Si Si Si O O O Si O O O Si O O O Si Si O O Si O O O Si O Si O O Si O O O O O Si O Si O Si Si O O Si Si Si O O O O O Si O O O O Si Si O O O O Hf Hf O Hf O O Hf O Hf O O Hf Hf O Hf O Hf O O O O O O Hf O O O O O Hf O Hf O O Hf Hf O O Hf O O O O O O O O O Hf O O O O Hf O O Hf Hf Hf O O Hf O Hf Hf O O O O O Hf O O O O Mg O Ge Mg O Mg Mg O Ge Mg O O O O Mg", "tags": "100001000111110101000100000111101001000111011101100111001001000100101010111212121111222121222211111122111121212122212122121122121111222222221122111111111111111111", "positions_angstrom": [[5.347, 4.478, 9.983], [2.27, 1.735, 8.2], [4.449, 5.534, 6.002], [8.019, 7.15, 5.01], [8.524, 3.012, 6.234], [10.305, 5.116, 10.356], [5.318, 6.712, 5.262], [0.569, 9.319, 8.45], [6.514, 10.289, 7.5], [2.24, 2.304, 9.688], [1.236, 0.757, 15.335], [5.572, 8.672, 9.322], [6.573, 4.147, 15.949], [0.198, 1.667, 11.6], [6.81, 8.898, 8.318], [4.66, 0.932, 17.046], [5.598, 1.404, 5.637], [8.311, 9.044, 8.949], [6.651, 0.181, 5.902], [6.735, 7.722, 7.208], [9.37, 0.597, 7.654], [2.169, 4.448, 14.026], [8.494, 4.187, 7.347], [1.124, 5.967, 8.125], [9.398, 8.479, 6.701], [2.342, 7.92, 6.979], [1.857, 1.486, 6.612], [9.381, 3.846, 9.971], [3.582, 2.424, 10.604], [0.802, 8.363, 11.585], [7.819, 4.687, 13.359], [7.057, 4.287, 8.047], [2.661, 7.317, 13.11], [2.818, 5.676, 5.908], [5.484, 4.293, 8.392], [2.941, 3.306, 19.097], [4.62, 2.615, 6.135], [8.17, 0.663, 5.465], [8.886, 5.684, 6.931], [4.168, 9.352, 9.817], [9.91, 0.548, 12.444], [6.478, 4.647, 12.455], [1.88, 10.378, 6.38], [3.404, 8.4, 10.816], [9.601, 2.47, 10.737], [1.266, 5.364, 9.644], [4.791, 5.529, 7.598], [2.195, 7.598, 11.606], [4.735, 0.118, 10.685], [1.972, 9.331, 7.614], [1.638, 6.504, 6.659], [7.909, 4.267, 10.448], [0.915, 2.704, 12.611], [6.459, 3.907, 11.01], [9.27, 1.555, 6.33], [6.573, 7.714, 5.588], [2.126, 6.221, 10.667], [0.367, 1.914, 6.053], [4.869, 4.063, 5.403], [5.782, 2.946, 15.287], [4.868, 2.918, 7.736], [9.285, 6.987, 6.048], [3.149, 9.836, 8.606], [8.652, 3.331, 13.505], [9.59, 3.572, 8.375], [6.321, 9.27, 5.115], [4.721, 1.555, 11.351], [9.541, 9.507, 7.957], [1.328, 1.236, 10.522], [3.066, 2.214, 5.815], [1.817, 3.844, 9.544], [0.346, 6.641, 5.657], [4.697, 4.494, 18.705], [8.04, 4.62, 18.682], [1.255, 3.299, 17.013], [3.004, 1.038, 21.346], [7.115, 7.974, 15.709], [8.254, 10.129, 20.867], [4.978, 10.208, 18.64], [6.502, 7.724, 22.88], [0.975, 4.255, 18.882], [6.498, 6.163, 19.223], [9.95, 5.867, 19.334], [8.288, 10.355, 18.667], [10.003, 6.285, 21.357], [3.0, 4.911, 22.831], [8.257, 3.62, 22.454], [7.081, 0.408, 14.428], [4.755, 8.872, 22.451], [2.649, 1.692, 15.16], [1.255, 7.401, 21.065], [4.752, 2.156, 21.06], [4.754, 7.403, 21.062], [3.001, 10.161, 22.814], [3.446, 6.175, 19.083], [6.422, 7.271, 17.51], [3.015, 0.56, 19.105], [3.678, 3.962, 16.818], [7.905, 3.675, 16.772], [10.023, 0.892, 19.22], [10.002, 7.723, 22.88], [3.004, 6.284, 21.357], [3.007, 6.854, 16.041], [10.314, 7.233, 17.868], [4.339, 1.593, 12.956], [9.704, 3.476, 18.556], [6.503, 6.288, 21.354], [2.953, 2.117, 17.359], [10.007, 2.471, 22.874], [6.372, 3.563, 19.006], [8.254, 8.875, 22.452], [10.363, 4.982, 15.383], [8.259, 4.88, 20.874], [1.258, 2.155, 21.055], [1.249, 10.127, 20.867], [6.538, 0.827, 19.216], [6.506, 10.167, 22.823], [7.237, 5.201, 14.834], [4.759, 10.128, 20.868], [10.008, 4.913, 22.831], [1.071, 10.167, 18.776], [3.004, 2.468, 22.88], [6.782, 8.954, 18.503], [1.452, 0.54, 16.996], [4.749, 4.877, 20.875], [4.753, 3.62, 22.455], [-0.054, 7.591, 15.976], [6.504, 4.914, 22.825], [2.06, 4.964, 15.837], [5.041, 0.95, 14.835], [8.966, 6.694, 15.085], [9.833, 8.944, 18.755], [8.252, 7.404, 21.063], [10.006, 1.036, 21.347], [6.504, 2.474, 22.876], [1.254, 8.871, 22.452], [6.504, 1.038, 21.348], [3.006, 7.721, 22.883], [10.003, 10.165, 22.822], [8.255, 2.155, 21.06], [4.509, 8.296, 17.816], [1.346, 5.827, 17.705], [1.256, 3.62, 22.453], [1.254, 4.876, 20.872], [4.449, 9.683, 14.882], [6.155, 2.321, 11.204], [8.401, 10.301, 16.691], [8.83, 1.455, 13.809], [8.96, 8.684, 14.137], [7.849, 9.519, 15.211], [0.063, 9.294, 13.024], [8.982, 5.833, 13.201], [9.834, 3.204, 16.36], [2.956, 8.489, 14.537], [1.369, 9.896, 14.505], [3.03, 7.264, 17.744], [0.158, 4.361, 13.427], [8.404, 6.4, 17.297], [1.726, 8.323, 18.245], [10.336, 1.586, 15.193], [5.817, 5.277, 16.939], [2.705, 2.736, 13.352]]}, "run_times": ["melt and quench of 2 cells with the learned potential PET-MAD, 64 runs (162 atoms): 1,965 to 5,062 s each on 4 vCPUs (AMD EPYC, Intel Xeon).", "r²SCAN relaxation, 128 runs (162 atoms): 95 to 1,274 s each on 16 vCPUs (AMD EPYC, Intel Xeon).", "HSE06 single point, 3 runs (162 atoms): 422 to 584 s each on 16 vCPUs (AMD EPYC)."]}